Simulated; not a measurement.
{"formula": "CoTe", "space_group": "P6_3/mmc", "property": "phonon-limited electrical resistivity", "method": {"name": "An attempt at harmonic phonons and their coupling to each spin's electrons by linear response in PBEsol, without spin–orbit coupling", "program": "dft", "known_error": "It leaves out magnons and disorder of the spins, and in our tests it gave 0.24 to 0.79 times the measured resistivities of seven magnets that are ordered at 300 K, and Fe's current a polarisation of 21%, against 77% measured in a film (arXiv:2412.20531)."}, "notes": ["It's in PBEsol since we don't run r²SCAN's linear response on magnets.", "The remaining notes are on the crystal's structure and ground state.", "A non-collinear magnetic order, of which none was calculated, may be lower.", "r²SCAN can give a metal moments that are too large, or that the real one lacks, and can choose the wrong order.", "r²SCAN puts the magnetic metals Cr, Fe and Co too low in energy beside many of their compounds, so this crystal's energy above the hull may be too high."], "caution": "The crystal's structure or ground state is in some doubt; see the notes after the results.", "values": {"resistivity_300K_microohm_cm": null}, "structure": {"cell": {"a": 4.019, "c": 5.336}, "sites": [["Co", "2a", 0, 0, 0], ["Te", "2c", "1/3", "2/3", 0.25]], "relaxed_in": "r²SCAN", "starting_structure": "a calculated one from the Materials Project"}, "ground_state": {"method": "r²SCAN", "program": "dft", "energy_above_hull_meV_per_atom": 86, "magnetic_order": "antiferromagnetic"}, "notes_on_the_results": {"notes": ["No value is given. PBEsol loses its moments, so the response would be of another state than the ground state's. Either state may be the real one.", "The remaining notes are on the crystal's structure and ground state.", "In its magnetic order, a distortion strains the crystal by up to 1.2% and shifts atoms by up to 0.04 Å, which is averaged out in the structure that is given."]}, "run_times": {"this_property": ["PBEsol single point, 3 runs (8 atoms): from 9 s (72 k-points, spin-polarised) to 32 s (630 k-points, spin-polarised) on 4 vCPUs (Intel Xeon), summing to 65 s.", "PBEsol relaxation (8 atoms, 240 k-points, spin-polarised, 7 steps): 9 s on 16 vCPUs (AMD EPYC).", "Together these used 6.7 vCPU-minutes."]}}